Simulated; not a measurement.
{"formula": "Sc7Sb", "space_group": "Fm-3m", "property": "electric field gradients and quadrupole couplings", "method": {"name": "r²SCAN", "program": "dft", "known_error": "In our tests on 74 crystals, none a known magnet or with a U, 83 quadrupole couplings lay typically 10% from the measured ones, but small ones can be far off, and in four salts with nearly degenerate d orbitals Fe's Mössbauer splittings were mostly 1.6 to 3 times too large."}, "notes": ["The gradients are for atoms at rest. Vzz is the tensor's principal value of largest size. A coupling is the size of eQVzz/h, for the isotope's tabulated quadrupole moment Q (Stone, IAEA, INDC(NDS)-0833, 2021). A site's number counts its element's sites in the structure's order.", "Spin–orbit coupling is left out, which can move the gradients at and beside Sb. In our tests it moved some heavy elements' by next to nothing, and Bi's in Bi₂Se₃ by over half.", "The gradients are those of the magnetic state, whose order, uneven filling of the orbitals or slight distortion can give a site a gradient or an asymmetry that the structure's symmetry forbids. Where it makes a site's atoms differ, the largest is given. An NQR line leaves out the hyperfine field of that order, which would split it.", "The remaining notes are on the crystal's structure and ground state.", "r²SCAN can give a metal moments that are too large, or that the real one lacks, and can choose the wrong order."], "caution": "Some of these results are doubtful; see the notes after them.", "structure": {"cell": {"a": 9.15}, "sites": [["Sc", "4a", 0, 0, 0], ["Sc", "24d", 0, 0.25, 0.25], ["Sb", "4b", 0.5, 0.5, 0.5]], "relaxed_in": "r²SCAN", "starting_structure": "a calculated one from the Alexandria database"}, "values": {"sites": {"Sc1": {"Vzz_1e21_V_per_m2": 0.0}, "Sc2": {"Vzz_1e21_V_per_m2": 1.87, "asymmetry": 0.97, "isotope": "45Sc", "quadrupole_coupling_size_MHz": 9.94, "highest_NQR_line_MHz": 1.91}, "Sb": {"Vzz_1e21_V_per_m2": 0.0}}}, "ground_state": {"method": "r²SCAN", "program": "dft", "energy_above_hull_meV_per_atom": 126, "magnetic_order": "ferromagnetic", "kind_of_order_is_decided_in_this_method": false}, "notes_on_the_results": {"notes": ["Where the asymmetry is near 1, Vzz's sign and axis say little.", "The remaining notes are on the crystal's structure and ground state.", "The magnetic order is undecided, since the lowest states are too close to rank with confidence."]}, "run_times": {"this_property": ["r²SCAN single point with electric field gradients (8 atoms, 13×13×13 k-mesh, spin-polarised): 20 s on 16 vCPUs (AMD EPYC).", "r²SCAN single point with electric field gradients (8 atoms, 1,024 k-points, spin-polarised): 39 s on 4 vCPUs (AMD EPYC).", "Together these used 7.9 vCPU-minutes."]}}